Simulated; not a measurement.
{"material": "amorphous SiO₂/largely crystalline HfO₂ with an oxide layer of 75% Ra and 25% Ta", "family": "dipole layers between amorphous silica and largely crystalline hafnia", "design": {"dopant": "Ra", "codopant": "Ta", "share": 25}, "added_cations_1e14_per_cm2": {"Ra": 5.44, "Ta": 1.81}, "method": "Learned potentials made this structure. NEP89 quenched the two films, and PET-MAD relaxed them, and then, with every mass set to 25 u, melted the middle of the stack at 5000 K, held it at 3200 K for 4.5 ps, cooled it to 1400 K in 9 ps and then to 100 K, and relaxed it. r²SCAN at 500 eV (PAW, Γ point, dipole correction) then relaxed it for up to 12 steps, towards 0.12 eV/Å. Atoms tagged 0 stayed where the potentials put them, and those tagged 2 moved as one body. The undoped stacks' and crystalline oxides' values were calculated beforehand in the DFT code, with the same PAW files. A threshold shift is the vacuum step of a blank, which is the same stack with a layer of HfO₂, less this stack's.", "check_against_measurements": "This method missed its check: for six elements, differences between mean shifts were 0.32 V off, where 0.25 was allowed and predicting no change gives 0.44. That supports a large change's direction, and not its size. The other quantities are unchecked. No measured shift was compared for Ra.", "limits": "There is no silicon channel, gate metal or fixed charge, and the layer was put at the interface by hand. The potentials have no explicit long-range electrostatics. PET-MAD's energies favour large dipoles more than r²SCAN's do, so it probably exaggerates differences between layers. The slab's free faces can set its gap. The melt's height is fixed by an assumed volume for each oxide, which the added thickness mostly repeats.", "note": "This is one small glass. Its step scatters from glass to glass by 0.6 to 1.2 V, depending on the layer, so only the mean of many is a prediction. A state's shares are as the DFT code divides it among the atoms, and another division would give other shares.", "zero_of_the_shifts": "The blank only adds HfO₂ to HfO₂, which should shift nothing, yet its vacuum step lies 0.26 ± 0.05 V from that of the stack with no layer, for an unknown cause. So the zero of these shifts is unsure by about that much, and those from the blank were mostly more negative than the measured ones.", "threshold_shift_of_all_cells_V": {"mean": -0.951, "standard_error": 0.089, "cells": 128, "mean_from_the_stack_with_no_layer": -0.686}, "r2SCAN": {"vacuum_step_hafnia_less_silica_eV": 0.594, "slab_gap_eV": 3.23, "highest_filled_state_shares": {"Si": 0.0, "O": 0.94, "Hf": 0.05, "Ra": 0.01, "Ta": 0.0}, "lowest_empty_state_shares": {"Si": 0.24, "O": 0.72, "Hf": 0.02, "Ra": 0.02, "Ta": 0.0}, "threshold_shift_V": -2.012, "largest_force_left_eV_per_angstrom": 0.099, "dopants": {"Ra": {"effective_coordination_number": 6.52, "oxygen_bond_angstrom": 2.828, "share_of_its_oxygens_on_Si": 0.23, "share_of_its_oxygens_on_Hf": 0.77}, "Ta": {"effective_coordination_number": 4.22, "oxygen_bond_angstrom": 1.875, "share_of_its_oxygens_on_Si": 0.11, "share_of_its_oxygens_on_Hf": 0.56}}, "Si_O_Si_bridges": 44, "oxygens_on_one_Si": 8, "O_O_bonds": 0}, "structure_from_the_learned_potentials": {"cell_angstrom": [10.5, 10.5, 30.0], "elements": "Si O O Si Si Si Si O O Si Si O Si O O O O O O Si O O Si O O O O Si O Si O Si O O O O O O Si O O O Si O Si O Si Si O Si O Si Si O O Si O O O O O O O Si O Si O O O O O O O O O Hf Hf Hf O O O Hf O Hf O Hf O Hf Hf Hf O O O Hf O O Hf Hf O O Hf Hf O O O Hf O O Hf O O Hf O O O O O Hf Hf O O Hf O O Hf O O Hf Hf O O O O O O O O O O O Hf O O O Ra O O Ta Ra Ra O Ra O O O Ra O O Ra O O O Ta", "tags": "0001100000110101011101100110010111110111010011111000110111100100101010101212122222122221221121121121212111221112112121221122122221112112112111221111111111111111111", "positions_angstrom": [[0.76, 0.581, 5.889], [4.452, 4.374, 8.055], [8.65, 3.185, 6.778], [3.292, 3.561, 12.048], [9.34, 3.784, 10.484], [4.683, 7.5, 6.588], [5.706, 1.906, 5.981], [0.191, 9.733, 6.596], [2.17, 0.05, 5.236], [8.631, 1.666, 6.189], [6.082, 7.297, 10.467], [4.48, 7.248, 10.337], [9.533, 9.768, 7.738], [10.291, 4.578, 11.525], [4.379, 6.017, 5.976], [9.507, 2.134, 10.622], [1.183, 1.844, 6.814], [1.961, 8.201, 9.808], [7.522, 6.109, 14.039], [8.127, 1.962, 11.563], [5.341, 3.475, 5.717], [5.633, 10.054, 9.225], [7.339, 7.3, 12.92], [3.704, 10.429, 7.491], [3.813, 7.754, 7.944], [4.559, 0.024, 11.626], [0.306, 9.057, 11.727], [9.352, 4.511, 7.382], [2.787, 3.875, 6.078], [0.663, 5.104, 12.808], [4.206, 8.718, 5.598], [10.46, 4.496, 15.846], [10.322, 9.758, 9.19], [8.723, 7.629, 12.199], [5.123, 8.329, 16.678], [4.648, 3.409, 12.868], [7.197, 1.58, 5.439], [6.557, 8.745, 11.076], [3.217, 4.366, 9.112], [6.477, 6.358, 11.778], [8.646, 0.603, 7.431], [3.76, 4.043, 10.582], [1.56, 3.396, 7.026], [2.054, 3.38, 8.571], [3.186, 7.286, 9.326], [0.148, 4.447, 14.186], [10.168, 8.041, 12.826], [3.283, 0.875, 10.997], [8.793, 8.599, 18.014], [7.62, 7.162, 7.737], [9.89, 1.242, 5.196], [4.726, 0.668, 8.522], [5.957, 10.216, 10.797], [2.704, 2.039, 11.962], [8.622, 8.436, 7.734], [0.958, 9.374, 10.274], [7.01, 6.852, 9.234], [3.935, 1.496, 9.653], [3.441, 10.433, 15.067], [9.582, 4.357, 8.978], [0.354, 4.46, 6.746], [0.603, 6.71, 12.882], [4.675, 0.869, 5.262], [4.265, 4.461, 6.431], [8.393, 1.581, 13.066], [3.661, 10.243, 5.866], [2.536, 5.827, 9.208], [8.454, 5.859, 7.153], [2.187, 4.579, 12.616], [5.608, 1.663, 7.598], [7.8, 3.62, 11.251], [6.298, 7.531, 6.85], [4.765, 1.837, 16.906], [6.682, 1.581, 24.802], [10.43, 1.703, 21.153], [5.244, 1.58, 23.276], [6.075, 4.701, 13.252], [10.5, 5.075, 23.272], [6.357, 10.329, 22.989], [9.127, 5.074, 24.74], [3.831, 6.835, 22.797], [10.494, 1.579, 23.273], [1.784, 0.898, 17.408], [5.242, 8.581, 23.282], [3.829, 10.333, 22.794], [7.83, 10.328, 24.374], [9.089, 3.32, 22.789], [3.42, 6.772, 20.678], [7.832, 6.827, 24.374], [7.833, 3.324, 24.372], [6.416, 5.716, 16.88], [5.218, 3.66, 19.029], [3.871, 8.585, 24.754], [3.85, 3.565, 20.638], [7.912, 4.746, 19.664], [9.082, 6.83, 22.79], [6.687, 8.922, 17.851], [1.07, 1.456, 19.469], [1.43, 8.58, 24.801], [10.244, 4.848, 21.177], [2.58, 6.83, 24.379], [9.1, 3.367, 20.611], [6.366, 3.328, 22.981], [1.176, 4.874, 16.766], [2.349, 10.468, 20.005], [6.037, 1.796, 18.684], [1.116, 3.327, 22.981], [6.688, 5.076, 24.802], [7.688, 4.326, 16.179], [6.778, 7.548, 19.268], [4.234, 6.377, 18.863], [2.582, 3.327, 24.375], [9.608, 0.25, 16.084], [9.901, 8.785, 14.21], [1.109, 6.829, 22.988], [4.782, 8.509, 21.159], [1.107, 10.33, 22.988], [9.041, 1.606, 17.633], [2.578, 10.331, 24.378], [9.123, 8.579, 24.744], [5.363, 10.276, 19.032], [6.027, 7.167, 15.393], [3.873, 1.58, 24.75], [3.838, 3.326, 22.793], [6.165, 5.635, 19.346], [6.358, 6.83, 22.991], [1.436, 5.077, 24.801], [10.494, 8.58, 23.274], [5.249, 5.077, 23.277], [7.729, 1.793, 19.771], [7.328, 2.879, 17.412], [7.27, 0.383, 17.479], [9.079, 10.33, 22.787], [5.22, 5.224, 21.12], [4.914, 5.768, 14.397], [6.683, 8.579, 24.804], [4.968, 1.647, 20.998], [2.562, 5.02, 20.838], [1.43, 1.583, 24.803], [10.107, 2.955, 18.832], [4.123, 10.315, 20.695], [6.829, 3.517, 14.583], [3.876, 5.078, 24.746], [9.123, 1.574, 24.747], [6.372, 0.605, 14.667], [0.545, 7.988, 16.618], [6.982, 0.942, 10.996], [3.097, 1.337, 16.159], [10.432, 6.164, 19.011], [3.642, 4.626, 16.781], [1.9, 7.687, 19.944], [2.647, 8.792, 17.747], [6.351, 8.327, 13.65], [2.441, 2.684, 15.115], [2.61, 2.729, 19.385], [0.372, 1.28, 13.878], [9.261, 5.553, 16.2], [10.018, 0.318, 18.783], [8.252, 9.8, 20.505], [9.609, 3.065, 16.058], [7.582, 8.404, 15.911], [1.946, 0.097, 10.63], [9.502, 8.866, 16.265]]}, "structure_after_r2SCAN": {"cell_angstrom": [10.5, 10.5, 30.0], "elements": "Si O O Si Si Si Si O O Si Si O Si O O O O O O Si O O Si O O O O Si O Si O Si O O O O O O Si O O O Si O Si O Si Si O Si O Si Si O O Si O O O O O O O Si O Si O O O O O O O O O Hf Hf Hf O O O Hf O Hf O Hf O Hf Hf Hf O O O Hf O O Hf Hf O O Hf Hf O O O Hf O O Hf O O Hf O O O O O Hf Hf O O Hf O O Hf O O Hf Hf O O O O O O O O O O O Hf O O O Ra O O Ta Ra Ra O Ra O O O Ra O O Ra O O O Ta", "tags": "0001100000110101011101100110010111110111010011111000110111100100101010101212122222122221221121121121212111221112112121221122122221112112112111221111111111111111111", "positions_angstrom": [[0.76, 0.581, 5.889], [4.452, 4.374, 8.055], [8.65, 3.185, 6.778], [3.56, 3.581, 12.035], [9.499, 3.685, 10.483], [4.683, 7.5, 6.588], [5.706, 1.906, 5.981], [0.191, 9.733, 6.596], [2.17, 0.05, 5.236], [8.631, 1.666, 6.189], [6.147, 7.273, 10.541], [4.545, 7.204, 10.346], [9.533, 9.768, 7.738], [10.597, 4.378, 11.456], [4.379, 6.017, 5.976], [9.59, 2.034, 10.436], [1.183, 1.844, 6.814], [2.064, 8.276, 9.769], [7.97, 5.887, 13.909], [8.356, 1.811, 11.553], [5.341, 3.475, 5.717], [5.682, 10.099, 9.229], [7.583, 7.135, 12.925], [3.704, 10.429, 7.491], [3.813, 7.754, 7.944], [4.578, 0.019, 11.579], [0.448, 9.009, 11.695], [9.352, 4.511, 7.382], [2.787, 3.875, 6.078], [0.928, 4.996, 12.744], [4.206, 8.718, 5.598], [11.031, 4.326, 15.81], [10.363, 9.753, 9.168], [8.882, 7.632, 12.14], [5.824, 8.052, 16.895], [4.978, 3.437, 12.717], [7.197, 1.58, 5.439], [6.561, 8.746, 11.119], [3.228, 4.361, 9.123], [6.612, 6.316, 11.796], [8.646, 0.603, 7.431], [3.882, 3.987, 10.509], [1.56, 3.396, 7.026], [2.054, 3.38, 8.571], [3.244, 7.281, 9.359], [0.534, 4.256, 14.12], [10.35, 7.955, 12.776], [3.328, 0.911, 10.992], [9.565, 8.35, 18.076], [7.62, 7.162, 7.737], [9.89, 1.242, 5.196], [4.726, 0.668, 8.522], [6.007, 10.226, 10.818], [2.871, 2.087, 11.998], [8.622, 8.436, 7.734], [1.027, 9.414, 10.256], [7.034, 6.879, 9.239], [3.926, 1.512, 9.613], [4.297, 10.093, 15.269], [9.582, 4.357, 8.978], [0.354, 4.46, 6.746], [0.731, 6.59, 12.757], [4.675, 0.869, 5.262], [4.265, 4.461, 6.431], [8.811, 1.297, 12.96], [3.661, 10.243, 5.866], [2.56, 5.831, 9.238], [8.454, 5.859, 7.153], [2.502, 4.664, 12.559], [5.608, 1.663, 7.598], [8.052, 3.514, 11.402], [6.298, 7.531, 6.85], [5.514, 1.602, 17.022], [7.565, 1.293, 24.941], [11.293, 1.431, 21.265], [6.127, 1.292, 23.415], [6.498, 4.456, 13.413], [11.382, 4.787, 23.411], [7.239, 10.041, 23.128], [10.01, 4.786, 24.879], [4.713, 6.547, 22.935], [11.377, 1.292, 23.412], [2.611, 0.615, 17.543], [6.124, 8.293, 23.42], [4.711, 10.045, 22.932], [8.712, 10.04, 24.513], [9.971, 3.032, 22.927], [4.174, 6.498, 20.836], [8.715, 6.54, 24.513], [8.716, 3.037, 24.511], [7.084, 5.384, 17.008], [6.06, 3.38, 19.175], [4.754, 8.297, 24.893], [4.717, 3.279, 20.8], [8.749, 4.47, 19.772], [9.965, 6.542, 22.928], [7.418, 8.632, 18.023], [1.918, 1.184, 19.565], [2.313, 8.292, 24.94], [11.104, 4.592, 21.275], [3.462, 6.542, 24.517], [9.989, 3.121, 20.74], [7.248, 3.04, 23.12], [1.816, 4.717, 16.61], [3.145, 10.181, 20.158], [6.82, 1.499, 18.805], [1.998, 3.04, 23.12], [7.571, 4.788, 24.94], [8.289, 3.989, 16.235], [7.61, 7.26, 19.417], [5.027, 6.089, 19.059], [3.464, 3.04, 24.514], [10.286, 0.048, 16.163], [10.246, 8.655, 14.197], [1.991, 6.542, 23.127], [5.551, 8.219, 21.292], [1.989, 10.043, 23.126], [9.817, 1.37, 17.786], [3.46, 10.043, 24.517], [10.006, 8.292, 24.883], [6.142, 9.982, 19.163], [6.647, 6.889, 15.589], [4.755, 1.292, 24.889], [4.72, 3.038, 22.931], [6.982, 5.342, 19.49], [7.24, 6.543, 23.129], [2.318, 4.789, 24.94], [11.376, 8.292, 23.413], [6.131, 4.789, 23.416], [8.582, 1.544, 19.8], [8.064, 2.57, 17.486], [8.037, 0.084, 17.632], [9.962, 10.042, 22.926], [6.105, 4.91, 21.272], [5.454, 5.494, 14.667], [7.566, 8.291, 24.943], [5.808, 1.351, 21.133], [3.438, 4.708, 21.078], [2.313, 1.295, 24.941], [10.956, 2.708, 18.919], [4.928, 10.026, 20.83], [7.303, 3.235, 14.667], [4.759, 4.791, 24.885], [10.005, 1.287, 24.886], [7.098, 0.226, 14.921], [1.23, 7.818, 16.484], [7.067, 0.918, 11.051], [3.868, 1.05, 16.249], [11.052, 5.955, 18.995], [4.267, 4.29, 17.129], [2.617, 7.357, 20.117], [3.342, 8.46, 17.846], [6.708, 8.11, 13.832], [3.119, 2.306, 15.148], [3.473, 2.46, 19.509], [0.828, 1.169, 13.997], [9.795, 5.323, 16.199], [10.862, 0.075, 18.844], [9.192, 9.575, 20.586], [10.279, 2.851, 16.097], [8.232, 8.09, 16.037], [1.957, 0.182, 10.626], [10.154, 8.656, 16.299]]}, "run_times": ["melt and quench of 2 cells with the learned potential PET-MAD, 64 runs (163 atoms): 2,093 to 5,482 s each on 4 vCPUs (AMD EPYC, Intel Xeon).", "r²SCAN relaxation, 128 runs (163 atoms): 359 to 2,235 s each on 16 vCPUs (AMD EPYC, Intel Xeon).", "HSE06 single point, 4 runs (163 atoms): 521 to 1,198 s each on 16 vCPUs (AMD EPYC, Intel Xeon)."]}